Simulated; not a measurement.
{"formula": "BaLaBr5", "space_group": "C2/c", "property": "relaxed structure and formation energy", "method": {"name": "r²SCAN+rVV10", "program": "dft"}, "notes": ["A learned potential took the relaxation's first steps, and DFT finished it. No distortion of lower symmetry was looked for, except any that an order of spins or orbitals brings, so the crystal may be unstable against one.", "The hull is built from a list of measured and predicted phases of these elements, in the same method. Most of those were relaxed by a learned potential and then loosely by DFT, which in a few left the potential's cell as it was.", "A label such as Br1 counts that element's sites, in the structure's order.", "The formation energy is relative to bcc Ba, double hcp La and solid Br₂.", "The gap of a halide in r²SCAN+rVV10 is typically 25 to 35% too narrow, by our tests."], "values": {"formation_energy_eV_per_atom": -2.397, "energy_above_hull_meV_per_atom": 13, "cohesive_energy_eV_per_atom": 4.38, "band_gap_eV": 3.6, "gap_is_direct": false, "least_direct_gap_eV": 3.63, "density_g_per_cm3": 5.06, "volume_Å3_per_atom": 31.7, "magnetic_order": "none", "dimensions_of_bonding": 3, "is_polar": false, "nearest_neighbours_Å": {"La–Br": 3.01, "Ba–Br": 3.33}, "neighbours": {"Ba": "10 Br at 3.33 to 3.76 Å", "La": "8 Br at 3.01 to 3.14 Å [LaBr₈ square antiprism]", "Br1": "2 La at 3.14 Å (140° apart) and 2 Ba at 3.76 Å", "Br2": "1 La at 3.02 Å and 3 Ba (1 at 3.33, 1 at 3.40 and 1 at 3.51 Å)", "Br3": "2 La at 3.01 and 3.05 Å (108° apart) and 1 Ba at 3.36 Å"}, "lowest_mixture_of_other_formulas": [{"formula": "LaBr3", "space_group": "P6_3/m", "share_of_atoms": 0.571, "formation_energy_eV_per_atom": -2.301, "structure_is_from": "the Materials Project"}, {"formula": "BaBr2", "space_group": "Pnma", "share_of_atoms": 0.429, "formation_energy_eV_per_atom": -2.556, "structure_is_from": "the Materials Project"}], "energy_above_that_mixture_meV_per_atom": 13}, "structure": {"cell": {"a": 5.898, "b": 20.629, "c": 7.306, "beta": 93.13}, "sites": [["Ba", "4e", 0, 0.174, 0.25], ["La", "4e", 0, 0.4209, 0.25], ["Br", "4e", 0, 0.8683, 0.25], ["Br", "8f", 0.0053, 0.3066, 0.991], ["Br", "8f", 0.25, 0.4645, 0.6047]], "relaxed_in": "r²SCAN+rVV10", "before_relaxation": {"source": "a calculated one from the Alexandria database", "space_group": "C2/c", "cell": {"a": 5.955, "b": 20.993, "c": 7.452, "beta": 93.79}, "sites": [["Ba", "4e", 0, 0.1748, 0.25], ["La", "4e", 0, 0.422, 0.25], ["Br", "4e", 0, 0.8717, 0.25], ["Br", "8f", 0.0049, 0.3079, 0.9946], ["Br", "8f", 0.246, 0.4644, 0.6035]]}}, "notes_on_the_results": {"notes": ["Through its 10 Br, Ba shares faces with 2 La, edges with 6 Ba and 3 La, and corners with 2 Ba and 2 La. Through its 8 Br, La shares faces with 2 Ba, edges with 3 Ba and 2 La, and corners with 2 Ba and 2 La.", "Learned potentials relaxed some other structures of this formula and put them higher, and DFT didn't calculate them. The nearest are in space groups Pnma and P2_1/m, and are estimated to lie about 65 and 75 meV per atom higher.", "The relaxed crystal is itself among the listed phases, one from Alexandria.", "No moments survive from a start with parallel spins.", "The band gap is indirect, from Γ to a point near k = (0.12, 0.01, −0.37). The least direct gap lies at Γ. Here k is in the reciprocal axes of the conventional cell."], "on_the_method": {"known_error": "On compounds with a large volume per atom in our tests, it missed measured formation enthalpies by 0.06 eV per atom and volumes by 1.7% on average. Its competing phases and elements may have used any of our builds. Put on one zero, their energies agreed within 0.13 meV per atom in nine of ten, but about one magnetic run in fifty ended in another state."}}, "run_times": {"relaxation_and_ground_state": ["The learned potential PET-MAD, first guess at the structure, which DFT may not use (14 atoms): 11 s on 4 vCPUs (AMD EPYC).", "r²SCAN+rVV10 single point (14 atoms, 24 k-points, spin-polarised): 24 s on 4 vCPUs (Intel Xeon).", "r²SCAN+rVV10 single point (14 atoms, 108 k-points): 9 s on 16 vCPUs (Intel Xeon).", "r²SCAN+rVV10 relaxation (14 atoms, 24 k-points, 6 steps): 6 s on 16 vCPUs (AMD EPYC).", "r²SCAN+rVV10 single point with band energies, 3 runs (14 atoms, 24 k-points): from 4 s (bands at 15 k-points) to 12 s (bands at 37 k-points) on 16 vCPUs, summing to 22 s.", "Together these used 12 vCPU-minutes."]}}